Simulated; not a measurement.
{"formula": "BaSrGa4O8", "space_group": "P-31m", "property": "Bader charges", "method": {"name": "r²SCAN, with Bader's analysis of the density", "program": "our DFT code", "known_error": "In our tests on over 100 crystals, our DFT code's and VASP's mean charges of an element differed by 0.01 e in the median, and by about 0.3 e at most, in perchlorates, where our DFT code's match a calculation with all the electrons."}, "notes": ["A Bader charge is not an oxidation state: in a salt it's usually smaller, and in an alloy it also counts how the atoms share the space.", "Our own script averages the atoms' charges, and gives any maximum of the density on a bond between two like atoms of a non-metal or metalloid to those atoms.", "The remaining notes are on the crystal's structure and ground state.", "The gap in r²SCAN is typically 20 to 30% too narrow, by our tests."], "structure": {"cell": {"a": 5.382, "c": 8.126}, "sites": [["Ba", "1a", 0, 0, 0], ["Sr", "1b", 0, 0, 0.5], ["Ga", "4h", "1/3", "2/3", 0.2246], ["O", "2c", "1/3", "2/3", 0], ["O", "6k", 0.345, 0, 0.2909]], "relaxed_in": "r²SCAN", "starting_structure": "a calculated one from the Open Quantum Materials Database"}, "values": {"mean_charges_e": {"Ba": 1.62, "Sr": 1.68, "Ga": 1.91, "O": -1.37}, "mean_basin_volumes_Å3": {"Ba": 23.8, "Sr": 17.5, "Ga": 8.8, "O": 15.9}}, "ground_state": {"method": "r²SCAN", "program": "our DFT code", "energy_above_hull_meV_per_atom": 15, "magnetic_order": "none"}, "notes_on_the_results": {"notes": ["The remaining notes are on the crystal's structure and ground state.", "The crystal lies 15 meV per atom above another structure of this formula, one from OQMD in space group Imm2."]}, "run_times": {"this_property": ["Our DFT code, r²SCAN single point with Bader charges (14 atoms, 245 k-points): 16 s on 4 vCPUs (AMD EPYC)."]}}